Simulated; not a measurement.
{"formula": "BaRh2Al3", "space_group": "Cmcm", "property": "Bader charges", "method": {"name": "r²SCAN, with Bader's analysis of the density", "program": "our DFT code", "known_error": "In our tests on over 100 crystals, our DFT code's and VASP's mean charges of an element differed by 0.01 e in the median, and by about 0.3 e at most, in perchlorates, where our DFT code's match a calculation with all the electrons."}, "notes": ["A Bader charge is not an oxidation state: in a salt it's usually smaller, and in an alloy it also counts how the atoms share the space.", "Our own script averages the atoms' charges, and gives any maximum of the density on a bond between two like atoms of a non-metal or metalloid to those atoms.", "Electrons between the atoms, as in an electride, count as an atom's unless the density has a maximum there."], "values": {"mean_charges_e": {"Ba": 1.12, "Rh": -2.6, "Al": 1.36}, "mean_basin_volumes_Å3": {"Ba": 26.2, "Rh": 29.0, "Al": 11.2}}, "structure": {"cell": {"a": 10.908, "b": 7.659, "c": 5.644}, "sites": [["Ba", "4c", 0, 0.1405, 0.25], ["Rh", "8e", 0.3125, 0, 0], ["Al", "4c", 0, 0.5727, 0.25], ["Al", "8g", 0.2085, 0.7753, 0.25]], "relaxed_in": "r²SCAN", "starting_structure": "a calculated one from the Alexandria database"}, "ground_state": {"method": "r²SCAN", "program": "our DFT code", "energy_above_hull_meV_per_atom": 67, "magnetic_order": "none"}, "run_times": {"this_property": ["Our DFT code, r²SCAN single point with Bader charges (12 atoms, 420 k-points): 23 s on 16 vCPUs (AMD EPYC)."]}}